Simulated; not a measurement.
{"formula": "YbAgAuSi2", "space_group": "I-4m2", "property": "plasma frequency and Fermi velocity", "method": {"name": "r²SCAN", "program": "The DFT code and BoltzTraP2 26.3.1", "known_error": "In our tests on 28 metals, its plasma frequencies missed the measured ones by 13% in the median and were mostly too high, most of all in the magnets Fe and FeSn, at 1.7 and 2.6 times the measured."}, "notes": ["BoltzTraP2 interpolated the bands from 210 irreducible k-points. The sums over the Fermi surface are at 300 K, without spin–orbit coupling. The plasma frequency is Drude's, unscreened. All electrons are taken to have one mean free path λ, which isn't calculated. Correlations that make electrons heavier are left out.", "The remaining notes are on the crystal's structure and ground state.", "r²SCAN binds trivalent Yb too weakly, by about 0.6 eV for each Yb atom beyond its usual error, and divalent YbCl₂ by 0.4, in our tests against measurement. It also puts Yb's filled 4f levels too high, which narrows the gap of a compound of divalent Yb or closes it."], "caution": "The crystal's structure or ground state is in some doubt; see the notes after the results.", "structure": {"cell": {"a": 4.212, "c": 10.382}, "sites": [["Yb", "2a", 0, 0, 0], ["Ag", "2c", 0, 0.5, 0.25], ["Au", "2d", 0, 0.5, 0.75], ["Si", "4e", 0, 0, 0.3904]], "relaxed_in": "r²SCAN", "starting_structure": "a calculated one from the Open Quantum Materials Database"}, "values": {"plasma_frequency_eV": 4.55, "rms_fermi_velocity_1e5_m_per_s": 6.08, "resistivity_times_mean_free_path_1e-16_ohm_m2": 14.7, "lowest_plasma_frequency_eV": 4.32, "highest_plasma_frequency_eV": 4.97, "resistivity_times_mean_free_path_along_best_axis_1e-16_ohm_m2": 12.1, "resistivity_times_mean_free_path_along_worst_axis_1e-16_ohm_m2": 16.5}, "ground_state": {"method": "r²SCAN", "program": "dft", "energy_above_hull_meV_per_atom": 23, "magnetic_order": "none"}, "notes_on_the_results": {"notes": ["The plasma frequency is 4.32 eV in the ab plane and 4.97 along c, with a root mean square of 4.55. On their own k-mesh, these sums have 0.39 states per eV and atom at the Fermi level.", "The resistivity times λ is 16.5 × 10⁻¹⁶ Ω m² in the ab plane and 12.1 along c, with a harmonic mean of 14.7.", "The remaining notes are on the crystal's structure and ground state.", "Spin–orbit coupling takes the ground state's density of states at the Fermi level from 0.42 to 0.72 per eV per atom. So large a change may come from a sharp peak, and is then unreliable."]}, "run_times": {"this_property": ["r²SCAN single point with band energies, 3 runs (5 atoms, 512 k-points): from 20 s (bands at 89 k-points) to 83 s (bands at 320 k-points) on 4 vCPUs (Intel Xeon), summing to 2.2 min.", "BoltzTraP2, band interpolation and Boltzmann transport, 2 runs (5 atoms, 9 bands): 21 s (89 irreducible k-points) and 21 s (210 irreducible k-points) on 4 vCPUs (Intel Xeon).", "Together these used 12 vCPU-minutes."]}}